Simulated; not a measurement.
{"formula": "BaYMn2O5", "space_group": "P4/nmm", "property": "vacancy", "of": {"defect": "Ba vacancy", "charge": 0}, "method": {"name": "r²SCAN+U (U = 1.7 eV on Mn) supercell, relaxed in a fixed cell", "program": "dft", "known_error": ""}, "notes": ["It is in an antiferromagnetic supercell of 72 atoms that repeats every 10.9 Å.", "No start put an electron or a hole on a chosen atom, so a lower state in which one is trapped may have been missed.", "In the compound the chemical potential of Ba is at most its element's, and wherever it is lower, the vacancy costs less by as much.", "The remaining notes are on the crystal's structure and ground state.", "r²SCAN+U can choose the wrong magnetic order, or give one to a crystal that really has none."], "caution": "Some of these results are doubtful; see the notes after them.", "values": {"formation_energy_with_its_atom_put_in_its_element_eV": 5.3, "the_same_with_no_atom_moved_eV": 6.52, "element_as": "bcc Ba (space group Im-3m)", "change_of_net_moment_muB": 0.0}, "structure": {"origin_choice": 2, "cell": {"a": 5.564, "c": 7.611}, "sites": [["Ba", "2a", 0.75, 0.25, 0], ["Y", "2b", 0.75, 0.25, 0.5], ["Mn", "2c", 0.25, 0.25, 0.2604], ["Mn", "2c", 0.25, 0.25, 0.7253], ["O", "2c", 0.25, 0.25, 0.9952], ["O", "8j", 0.0063, 0.0063, 0.6841]], "relaxed_in": "r²SCAN+U (U = 1.7 eV on Mn)", "starting_structure": "a measured one from the Crystallography Open Database"}, "ground_state": {"method": "r²SCAN+U", "program": "dft", "energy_above_hull_meV_per_atom": 0, "magnetic_order": "antiferromagnetic", "kind_of_order_is_decided_in_this_method": false}, "notes_on_the_results": {"notes": ["Relaxing moves the nearest atoms: 12 O by 0.09 Å outwards on average.", "The defect shifts the Fermi level of so small a cell, so the energy can lie 0.5 eV above a lone defect's.", "A learned potential (PET-OMat) gave DFT its first guess. It finds the crystal itself ready to distort, which may be its own error, so it didn't look for other minima, and one may be lower.", "The remaining notes are on the crystal's structure and ground state.", "The Mn ions lie on a symmetry axis and, by a rough count from the net moment, may have their d level partly filled, and no run started from a Jahn–Teller distortion that alternates from ion to ion. So r²SCAN+U could have missed a gap that needs such a distortion, or an order of the orbitals or charges.", "The crystal comes out as a metal with its U, which suits insulators: a U favours moments, and an order of charges or orbitals that would open a gap can be missed."]}, "run_times": {"this_property": ["The learned potential PET-OMat, relaxations of a supercell with a vacancy (71 atoms, 1 defect position): 37 s on 16 vCPUs (AMD EPYC).", "r²SCAN+U relaxation in a fixed cell, 2 runs (16 k-points, spin-polarised, 6 steps): 84 s (72 atoms) and 92 s (71 atoms) on 16 vCPUs (AMD EPYC).", "r²SCAN+U single point, 3 runs (spin-polarised): from 30 s (18 atoms, 576 k-points) to 5.7 min (71 atoms, 144 k-points) on 16 vCPUs (AMD EPYC), summing to 7.0 min.", "r²SCAN+U single point (18 atoms, 64 k-points, spin-polarised): 19 s on 4 vCPUs (AMD EPYC).", "Together these used 2.8 vCPU-hours.", "Its runs, timed or not, include those on the perfect crystal, but not any shared ones behind its element's energy."]}}